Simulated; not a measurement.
{"material": "amorphous SiO₂/largely crystalline HfO₂ with an oxide layer of Ti", "family": "dipole layers between amorphous silica and largely crystalline hafnia", "design": {"dopant": "Ti", "codopant": null, "share": 50}, "added_cations_1e14_per_cm2": {"Ti": 7.26}, "method": "Learned potentials made this structure. NEP89 quenched the two films, and PET-MAD relaxed them, and then, with every mass set to 25 u, melted the middle of the stack at 5000 K, held it at 3200 K for 4.5 ps, cooled it to 1400 K in 9 ps and then to 100 K, and relaxed it. r²SCAN at 500 eV (PAW, Γ point, dipole correction) then relaxed it for up to 12 steps, towards 0.12 eV/Å. Atoms tagged 0 stayed where the potentials put them, and those tagged 2 moved as one body. The undoped stacks' and crystalline oxides' values were calculated beforehand in the DFT code, with the same PAW files. A threshold shift is the vacuum step of a blank, which is the same stack with a layer of HfO₂, less this stack's.", "check_against_measurements": "This method missed its check: for six elements, differences between mean shifts were 0.32 V off, where 0.25 was allowed and predicting no change gives 0.44. That supports a large change's direction, and not its size. The other quantities are unchecked. Measured with Ti alone, in other stacks: about +0.25 V for 1 nm of its oxide (Maeng et al., Applied Physics Letters 96, 082905, 2010).", "limits": "There is no silicon channel, gate metal or fixed charge, and the layer was put at the interface by hand. The potentials have no explicit long-range electrostatics. PET-MAD's energies favour large dipoles more than r²SCAN's do, so it probably exaggerates differences between layers. The slab's free faces can set its gap. The melt's height is fixed by an assumed volume for each oxide, which the added thickness mostly repeats.", "note": "This is one small glass. Its step scatters from glass to glass by 0.6 to 1.2 V, depending on the layer, so only the mean of many is a prediction. A state's shares are as the DFT code divides it among the atoms, and another division would give other shares.", "zero_of_the_shifts": "The blank only adds HfO₂ to HfO₂, which should shift nothing, yet its vacuum step lies 0.26 ± 0.05 V from that of the stack with no layer, for an unknown cause. So the zero of these shifts is unsure by about that much, and those from the blank were mostly more negative than the measured ones. This layer's mean shift is negative from the blank and positive from the stack with no layer, so the calculation doesn't show which way it moves a threshold.", "threshold_shift_of_all_cells_V": {"mean": -0.029, "standard_error": 0.062, "cells": 127, "mean_from_the_stack_with_no_layer": 0.234}, "r2SCAN": {"vacuum_step_hafnia_less_silica_eV": -1.727, "slab_gap_eV": 3.441, "highest_filled_state_shares": {"Si": 0.01, "O": 0.93, "Hf": 0.01, "Ti": 0.05}, "lowest_empty_state_shares": {"Si": 0.0, "O": 0.18, "Hf": 0.04, "Ti": 0.78}, "threshold_shift_V": 0.199, "largest_force_left_eV_per_angstrom": 0.065, "dopants": {"Ti": {"effective_coordination_number": 4.29, "oxygen_bond_angstrom": 1.873, "share_of_its_oxygens_on_Si": 0.33, "share_of_its_oxygens_on_Hf": 0.57}}, "Si_O_Si_bridges": 42, "oxygens_on_one_Si": 12, "O_O_bonds": 0}, "structure_from_the_learned_potentials": {"cell_angstrom": [10.5, 10.5, 29.0], "elements": "Si O O O O O O O O O Si O Si O O Si Si Si O O O O Si O O O O O Si O O Si O O O Si Si O O O O O O O O Si O Si O O Si Si Si O Si Si Si Si O O Si O O Si O O O Si O O Si O O O Hf Hf Hf O O Hf Hf O O O O Hf O O O Hf O O Hf O O O Hf O O Hf Hf Hf O Hf O O O O Hf O Hf O O O Hf Hf O O O O Hf O Hf O Hf O O O O Hf O O O O O O O Hf O O O O Hf Hf Ti O O O O O O Ti O O O Ti O Ti O O Ti Ti O O O O Ti Ti", "tags": "101111111000101100001001001001001111110001001000101111111000110011000111211211111111222211121212121221211221222221112122212122121222112111211222111111111111111111111111", "positions_angstrom": [[4.925, 4.754, 12.295], [1.604, 3.578, 8.662], [8.895, 1.629, 9.73], [0.104, 3.332, 10.651], [8.019, 5.37, 12.193], [8.087, 9.649, 9.826], [7.596, 10.265, 12.35], [5.364, 5.117, 10.772], [5.556, 9.543, 10.645], [5.848, 6.997, 9.025], [1.526, 3.075, 7.129], [8.261, 9.441, 5.398], [9.9, 2.431, 13.727], [1.726, 1.472, 7.064], [9.819, 7.098, 11.886], [0.395, 8.29, 11.814], [8.939, 3.014, 6.044], [4.393, 4.19, 7.071], [9.164, 0.213, 7.521], [5.529, 4.785, 6.013], [4.387, 1.31, 10.397], [5.599, 0.946, 6.227], [9.341, 0.075, 5.904], [10.444, 9.516, 12.722], [7.541, 5.536, 7.582], [2.897, 3.779, 6.466], [4.938, 3.126, 12.323], [0.413, 10.182, 5.642], [8.28, 0.438, 8.842], [1.83, 7.61, 12.235], [4.138, 5.215, 8.304], [7.196, 8.347, 6.03], [1.546, 5.469, 10.679], [7.235, 7.826, 11.6], [0.792, 0.762, 10.031], [10.171, 1.782, 10.69], [1.406, 9.806, 9.519], [5.75, 5.164, 13.64], [1.435, 9.415, 7.882], [3.192, 10.084, 5.993], [8.231, 4.339, 5.341], [9.773, 1.695, 12.254], [5.116, 2.912, 7.767], [6.744, 0.899, 8.556], [8.404, 6.552, 9.73], [7.1, 5.345, 6.023], [7.702, 2.66, 7.068], [7.386, 6.855, 8.526], [2.897, 9.729, 10.141], [7.171, 6.848, 5.343], [1.512, 3.932, 10.218], [4.717, 6.031, 9.582], [3.783, 2.186, 11.603], [8.537, 3.272, 14.05], [4.384, 10.285, 9.833], [8.371, 6.7, 11.346], [7.097, 9.365, 11.114], [1.708, 10.411, 6.625], [7.702, 8.119, 7.56], [9.097, 1.572, 5.252], [4.081, 9.26, 15.168], [3.512, 5.587, 12.561], [4.488, 10.1, 8.222], [6.295, 1.896, 7.365], [0.52, 8.677, 10.231], [3.201, 1.467, 12.917], [5.653, 8.899, 6.048], [4.717, 10.113, 6.613], [10.487, 3.394, 6.555], [2.746, 3.223, 10.956], [2.588, 6.428, 11.47], [3.587, 6.935, 10.292], [4.639, 5.877, 23.747], [1.352, 4.353, 17.897], [1.026, 0.337, 15.884], [6.078, 9.38, 22.221], [10.323, 2.442, 18.404], [1.318, 2.357, 19.923], [1.039, 7.621, 18.273], [7.795, 0.644, 19.617], [10.366, 5.88, 18.249], [3.646, 3.823, 14.734], [6.579, 0.54, 17.925], [8.041, 6.072, 15.137], [2.197, 5.879, 23.696], [0.827, 2.379, 22.215], [9.89, 9.379, 23.747], [4.963, 0.63, 21.929], [6.352, 9.443, 20.108], [5.041, 9.428, 18.553], [3.573, 9.305, 20.008], [10.212, 7.629, 21.933], [2.474, 7.583, 19.636], [4.964, 7.628, 21.934], [4.866, 5.696, 16.625], [10.213, 4.13, 21.931], [10.296, 9.297, 18.362], [2.197, 2.38, 23.689], [10.383, 6.156, 16.21], [8.743, 4.128, 23.324], [6.08, 2.379, 22.226], [7.723, 4.145, 19.587], [9.89, 5.879, 23.747], [7.712, 7.568, 19.633], [4.112, 0.78, 18.57], [4.963, 4.128, 21.933], [2.239, 0.627, 21.734], [0.421, 2.338, 16.529], [0.828, 5.88, 22.221], [2.197, 9.383, 23.694], [3.491, 4.127, 23.321], [7.448, 2.382, 23.703], [7.491, 4.125, 21.74], [8.836, 2.412, 19.945], [2.455, 4.24, 19.605], [1.722, 3.782, 15.651], [7.491, 0.634, 21.74], [9.24, 4.104, 18.121], [7.49, 7.629, 21.739], [4.638, 9.378, 23.745], [3.491, 0.627, 23.319], [6.279, 2.27, 19.985], [6.077, 5.878, 22.223], [2.356, 5.745, 15.505], [3.492, 7.627, 23.323], [7.448, 9.382, 23.694], [8.826, 9.29, 19.792], [2.241, 4.131, 21.735], [1.058, 9.417, 20.099], [8.742, 7.628, 23.323], [9.891, 2.378, 23.744], [10.212, 0.628, 21.929], [6.325, 7.654, 18.194], [8.889, 5.925, 19.758], [4.638, 2.376, 23.748], [6.329, 5.864, 20.018], [9.333, 0.684, 18.214], [2.45, 0.471, 19.627], [7.448, 5.88, 23.696], [7.652, 0.376, 15.037], [1.106, 5.826, 20.074], [2.24, 7.629, 21.739], [0.828, 9.379, 22.219], [8.744, 0.628, 23.324], [4.017, 5.902, 15.011], [5.367, 2.099, 16.135], [3.884, 7.724, 18.145], [10.105, 0.985, 14.52], [8.955, 7.595, 17.806], [5.098, 9.406, 16.49], [4.254, 7.746, 14.636], [8.859, 10.051, 13.689], [6.423, 3.959, 18.071], [0.651, 3.426, 14.026], [2.539, 9.638, 15.386], [3.991, 2.007, 14.552], [3.873, 3.301, 18.622], [5.089, 6.251, 18.319], [10.306, 9.237, 16.303], [1.354, 0.25, 17.941], [5.386, 2.448, 18.194], [7.65, 4.901, 13.902], [8.676, 8.453, 14.39], [3.672, 5.842, 19.634], [4.843, 0.11, 14.494], [2.581, 1.787, 15.597], [6.203, 0.451, 15.952], [9.212, 7.436, 15.886]]}, "structure_after_r2SCAN": {"cell_angstrom": [10.5, 10.5, 29.0], "elements": "Si O O O O O O O O O Si O Si O O Si Si Si O O O O Si O O O O O Si O O Si O O O Si Si O O O O O O O O Si O Si O O Si Si Si O Si Si Si Si O O Si O O Si O O O Si O O Si O O O Hf Hf Hf O O Hf Hf O O O O Hf O O O Hf O O Hf O O O Hf O O Hf Hf Hf O Hf O O O O Hf O Hf O O O Hf Hf O O O O Hf O Hf O Hf O O O O Hf O O O O O O O Hf O O O O Hf Hf Ti O O O O O O Ti O O O Ti O Ti O O Ti Ti O O O O Ti Ti", "tags": "101111111000101100001001001001001111110001001000101111111000110011000111211211111111222211121212121221211221222221112122212122121222112111211222111111111111111111111111", "positions_angstrom": [[4.9, 4.596, 12.202], [1.604, 3.578, 8.662], [8.925, 1.645, 9.675], [0.141, 3.246, 10.716], [7.985, 5.28, 12.194], [8.092, 9.657, 9.846], [7.57, 10.118, 12.404], [5.389, 5.06, 10.733], [5.549, 9.487, 10.653], [5.848, 6.997, 9.025], [1.526, 3.075, 7.129], [8.261, 9.441, 5.398], [9.701, 2.134, 13.67], [1.726, 1.472, 7.064], [9.846, 6.948, 11.826], [0.402, 8.157, 11.831], [8.939, 3.014, 6.044], [4.393, 4.19, 7.071], [9.164, 0.213, 7.521], [5.529, 4.785, 6.013], [4.379, 1.256, 10.275], [5.599, 0.946, 6.227], [9.341, 0.075, 5.904], [10.425, 9.306, 12.835], [7.541, 5.536, 7.582], [2.897, 3.779, 6.466], [4.964, 2.981, 12.19], [0.413, 10.182, 5.642], [8.28, 0.438, 8.842], [1.841, 7.496, 12.257], [4.138, 5.215, 8.304], [7.196, 8.347, 6.03], [1.537, 5.416, 10.65], [7.242, 7.745, 11.546], [0.807, 0.704, 10.002], [10.184, 1.706, 10.66], [1.412, 9.743, 9.523], [5.663, 4.945, 13.592], [1.435, 9.415, 7.882], [3.192, 10.084, 5.993], [8.231, 4.339, 5.341], [9.738, 1.483, 12.181], [5.116, 2.912, 7.767], [6.744, 0.899, 8.556], [8.403, 6.489, 9.714], [7.1, 5.345, 6.023], [7.702, 2.66, 7.068], [7.386, 6.855, 8.526], [2.903, 9.634, 10.142], [7.171, 6.848, 5.343], [1.511, 3.874, 10.22], [4.732, 6.009, 9.577], [3.783, 2.082, 11.503], [8.328, 2.97, 13.951], [4.378, 10.208, 9.82], [8.369, 6.601, 11.335], [7.091, 9.294, 11.1], [1.708, 10.411, 6.625], [7.702, 8.119, 7.56], [9.097, 1.572, 5.252], [3.858, 8.852, 15.004], [3.469, 5.382, 12.514], [4.488, 10.1, 8.222], [6.295, 1.896, 7.365], [0.528, 8.628, 10.27], [3.204, 1.256, 12.751], [5.653, 8.899, 6.048], [4.717, 10.113, 6.613], [10.487, 3.394, 6.555], [2.763, 3.17, 10.924], [2.589, 6.328, 11.465], [3.61, 6.88, 10.337], [4.372, 5.386, 23.591], [1.154, 3.986, 17.723], [0.826, -0.069, 15.735], [5.81, 8.89, 22.065], [10.053, 1.961, 18.273], [1.06, 1.883, 19.76], [0.794, 7.162, 18.111], [7.539, 0.165, 19.479], [10.111, 5.428, 18.081], [3.516, 3.444, 14.649], [6.307, 0.051, 17.816], [7.768, 5.699, 15.2], [1.93, 5.388, 23.54], [0.56, 1.889, 22.059], [9.622, 8.888, 23.591], [4.696, 0.139, 21.773], [6.1, 8.955, 19.967], [4.775, 8.946, 18.427], [3.305, 8.827, 19.864], [9.944, 7.139, 21.777], [2.214, 7.103, 19.482], [4.697, 7.138, 21.778], [4.67, 5.259, 16.497], [9.946, 3.639, 21.775], [10.047, 8.834, 18.2], [1.93, 1.889, 23.533], [10.18, 5.729, 16.044], [8.476, 3.637, 23.168], [5.813, 1.888, 22.07], [7.479, 3.681, 19.435], [9.622, 5.388, 23.591], [7.464, 7.113, 19.474], [3.855, 0.316, 18.456], [4.696, 3.637, 21.777], [1.972, 0.136, 21.578], [0.311, 1.903, 16.472], [0.561, 5.389, 22.065], [1.93, 8.892, 23.538], [3.224, 3.636, 23.165], [7.181, 1.891, 23.547], [7.224, 3.634, 21.584], [8.567, 1.94, 19.812], [2.2, 3.778, 19.447], [1.582, 3.392, 15.59], [7.224, 0.144, 21.584], [9.007, 3.633, 17.972], [7.223, 7.138, 21.583], [4.371, 8.888, 23.589], [3.224, 0.137, 23.163], [6.004, 1.779, 19.849], [5.81, 5.387, 22.067], [2.174, 5.366, 15.366], [3.225, 7.137, 23.166], [7.18, 8.892, 23.538], [8.583, 8.829, 19.649], [1.974, 3.64, 21.579], [0.792, 8.942, 19.943], [8.475, 7.138, 23.167], [9.624, 1.887, 23.588], [9.944, 0.138, 21.773], [6.076, 7.196, 18.045], [8.629, 5.464, 19.592], [4.371, 1.886, 23.592], [6.078, 5.389, 19.867], [9.073, 0.221, 18.062], [2.184, -0.009, 19.478], [7.181, 5.389, 23.54], [7.507, -0.277, 15.149], [0.834, 5.35, 19.92], [1.973, 7.138, 21.583], [0.561, 8.888, 22.063], [8.476, 0.138, 23.168], [3.832, 5.521, 14.879], [5.172, 1.649, 16.038], [3.632, 7.242, 18.013], [9.826, 0.701, 14.495], [8.733, 7.165, 17.661], [4.806, 8.97, 16.374], [4.077, 7.353, 14.468], [8.742, 9.642, 13.733], [6.174, 3.47, 17.948], [0.453, 3.11, 14.024], [2.316, 9.225, 15.207], [3.84, 1.636, 14.467], [3.596, 2.838, 18.434], [4.848, 5.781, 18.194], [10.055, 8.842, 16.115], [1.125, -0.252, 17.777], [5.124, 1.965, 18.067], [7.527, 4.649, 13.831], [8.565, 7.921, 14.145], [3.416, 5.362, 19.507], [4.661, -0.312, 14.369], [2.384, 1.37, 15.42], [5.968, -0.036, 15.866], [9.034, 7.037, 15.727]]}, "run_times": ["melt and quench of 2 cells with the learned potential PET-MAD, 64 runs (168 atoms): 2,288 to 5,323 s each on 4 vCPUs (AMD EPYC, Intel Xeon).", "r²SCAN relaxation, 128 runs (168 atoms): 71 to 881 s each on 16 vCPUs (AMD EPYC, Intel Xeon).", "HSE06 single point, 4 runs (168 atoms): 429 to 846 s each on 16 vCPUs (AMD EPYC, Intel Xeon)."]}